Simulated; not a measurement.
{"formula": "NaMgAs", "space_group": "P4/nmm", "property": "electronic permittivity and Born charges", "method": {"name": "HSE06 perturbation theory, with the ions held, on the structure from r²SCAN", "program": "dft", "known_error": "In our tests of HSE06 on 19 crystals without moments, the electronic permittivity was typically 2% from the measured one, and at worst 35% too low."}, "notes": ["The indices and the reflectance, at normal incidence, hold well below the gap and above the vibrations, and the polarisability is by Clausius and Mossotti's relation. A single permittivity is a mean over directions, and the single index and the reflectance follow from the mean electronic permittivity. The principal indices are listed lowest first, and the birefringence is their spread.", "Tensors have x along a and y in the plane of a and b, and a Born tensor is that of the atom at its site's listed position, with a row for each direction of the field.", "The structure's stability wasn't tested in HSE06.", "The remaining notes are on the crystal's structure and ground state.", "The gap in r²SCAN is typically 20 to 30% too narrow, by our tests."], "structure": {"origin_choice": 2, "cell": {"a": 4.393, "c": 7.111}, "sites": [["Na", "2c", 0.25, 0.25, 0.3674], ["Mg", "2a", 0.75, 0.25, 0], ["As", "2c", 0.25, 0.25, 0.7843]], "relaxed_in": "r²SCAN", "starting_structure": "a measured one from the Crystallography Open Database"}, "values": {"electronic_permittivity": 6.82, "refractive_index": 2.61, "principal_refractive_indices": [2.431, 2.697, 2.697], "birefringence": 0.266, "reflectance_below_the_gap": 0.199, "electronic_polarisability_Å3_per_formula_unit": 10.8, "electronic_permittivity_tensor": [[7.27, 0, 0], [0, 7.27, 0], [0, 0, 5.91]], "born_charges_e": [{"site": "Na", "mean": 1.3, "tensor": [[1.2, 0, 0], [0, 1.2, 0], [0, 0, 1.5]]}, {"site": "Mg", "mean": 1.37, "tensor": [[1.76, 0, 0], [0, 1.76, 0], [0, 0, 0.59]]}, {"site": "As", "mean": -2.67, "tensor": [[-2.96, 0, 0], [0, -2.96, 0], [0, 0, -2.08]]}]}, "ground_state": {"method": "r²SCAN", "program": "dft", "energy_above_hull_meV_per_atom": 0, "magnetic_order": "none"}, "run_times": {"this_property": ["HSE06 single point (6 atoms, 36 k-points): 8 s on 16 vCPUs (AMD EPYC).", "HSE06 DFPT permittivity and Born charges with their ground state (6 atoms, 36 k-points, 1,152-point k-mesh for the field's response in a reduced basis, 2,560-point k-mesh for the sum of the electric susceptibility, 18-point k-mesh for the exact exchange in that response): 4.1 min on 32 vCPUs (AMD EPYC).", "Together these used 2.2 vCPU-hours."]}}